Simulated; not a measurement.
{"material": "amorphous Ge₅₀Sn₁₅S₃₅", "nominal_atomic_percent": {"Ge": 50.0, "S": 35.0, "Sn": 15.0}, "how_its_cells_were_made": "A learned potential (a NEP) cooled 6 melts of about 100 atoms (starting temperature 1200 K) at 0.7 K/ps, under 0.3 GPa, and another, PET-MAD, annealed them. VASP, in r²SCAN+rVV10 without spin, then relaxed each glass's atoms and volume at 0 K. The melts were cooled under a load, which was chosen to bring six trial glasses near their measured densities. So fast a quench leaves more disorder than a real glass has, and the composition may really crystallise or unmix.", "cell": "Number 3 of 6. One cell's values scatter about the glass's.", "atoms_in_the_cell": {"Ge": 50, "S": 35, "Sn": 15}, "structure": {"method": "A learned potential's quench, last relaxed in r²SCAN+rVV10 by our DFT code.", "cubic_cell_side_angstrom": 13.335, "positions_angstrom": {"Ge": [[12.76, 0.56, 12.77], [13.03, 9.2, 7.13], [6.48, 2.91, 11.31], [2.72, 12.71, 11.11], [11.03, 13.28, 11.13], [1.67, 1.17, 9.88], [9.31, 9.27, 11.4], [11.98, 6.85, 3.72], [12.23, 3.58, 4.35], [8.89, 1.52, 2.29], [4.9, 7.78, 1.22], [0.92, 11.94, 12.47], [3.46, 8.73, 11.14], [9.51, 11.62, 12.23], [6.09, 0.93, 12.76], [9.64, 10.63, 8.42], [13.17, 4.48, 10.8], [3.69, 0.58, 12.99], [0.4, 13.01, 8.42], [11.08, 7.72, 10.53], [0.73, 7.49, 0.51], [7.25, 9.16, 10.02], [7.81, 2.0, 9.44], [2.37, 2.59, 0.21], [6.92, 13.25, 8.36], [2.01, 11.13, 1.19], [6.55, 6.7, 12.88], [0.43, 4.81, 8.4], [2.78, 8.87, 0.24], [11.71, 8.18, 1.53], [8.93, 9.12, 2.15], [8.8, 7.86, 0.01], [6.45, 9.62, 1.87], [3.37, 2.6, 8.95], [0.44, 1.45, 1.46], [3.96, 10.93, 10.08], [0.35, 11.28, 3.22], [7.12, 12.12, 12.15], [9.76, 11.29, 1.34], [10.76, 4.13, 11.19], [11.16, 2.21, 7.69], [6.34, 11.47, 9.97], [0.08, 6.88, 11.46], [4.52, 4.19, 10.48], [0.97, 7.17, 7.73], [4.83, 1.17, 7.59], [10.2, 2.0, 9.99], [5.58, 7.43, 10.7], [5.59, 11.22, 3.56], [0.73, 2.41, 11.74]], "S": [[6.88, 10.64, 5.37], [3.15, 0.41, 6.11], [9.7, 5.9, 10.14], [3.44, 5.22, 12.03], [12.62, 0.79, 6.77], [12.24, 8.76, 5.0], [6.78, 4.0, 3.54], [8.71, 12.56, 2.82], [7.04, 7.01, 5.14], [7.31, 4.47, 12.85], [4.1, 6.58, 2.96], [3.25, 3.22, 3.57], [10.74, 6.62, 0.12], [6.44, 1.51, 1.57], [10.26, 5.41, 4.28], [5.48, 5.79, 9.14], [3.71, 10.12, 4.51], [5.92, 2.52, 6.14], [12.11, 11.93, 9.6], [11.94, 4.32, 7.16], [2.72, 7.25, 6.36], [0.37, 5.49, 4.38], [1.49, 8.06, 9.97], [12.62, 3.45, 1.87], [3.76, 12.6, 1.52], [9.55, 1.35, 0.1], [12.03, 11.48, 1.45], [0.49, 0.33, 3.42], [2.3, 3.89, 7.4], [6.01, 10.36, 13.06], [10.11, 11.43, 6.25], [7.93, 8.87, 7.89], [3.64, 10.81, 7.86], [11.13, 8.68, 8.37], [9.58, 2.18, 6.09]], "Sn": [[4.92, 4.95, 5.12], [1.44, 2.25, 5.26], [2.14, 8.12, 3.93], [8.1, 13.07, 5.79], [1.72, 4.81, 1.92], [9.07, 6.56, 6.78], [9.98, 3.85, 0.55], [8.07, 6.1, 2.97], [9.13, 9.23, 5.06], [7.88, 3.68, 7.33], [1.56, 11.44, 6.49], [4.79, 0.63, 3.67], [12.56, 9.91, 12.64], [5.19, 3.86, 1.49], [5.12, 8.92, 6.5]]}}, "density": {"method": "The volume that VASP's r²SCAN+rVV10 gave after the learned potential's quench.", "known_error": "It was about 4% under the measured density in 32 chalcogenide glasses and films.", "g_per_cm3": 4.58}, "thermal_conductivity": {"method": "Calculated by the harmonic theory of Allen and Feldman, in r²SCAN+rVV10 without spin, by our plane-wave PAW DFT code. That relaxed the cell's atoms again at its volume, to 0.003 eV/Å, and found its force constants by perturbation theory, at 300 eV and Γ. They were interpolated to 4×4×4 wavevectors. The long-ranged forces of the Born charges are left out in this cell, and the levels there are smeared by 0.05 eV. A mode's diffusivity sums its couplings to the others by the heat flux, and we gave that sum's delta function a Gaussian's standard deviation of 0.53 meV, which is four spacings of the lower half of the modes. The modes have Bose–Einstein statistics, and the structure is frozen at every temperature. Anharmonicity, the long free paths of sound waves, any electrons' heat and a film's interfaces are left out.", "known_error": "It usually reads low, and it failed its check on changes. For about 35 chalcogenide glasses and films at room temperature, it gave a median of about 0.75 of the measured value, and 0.6 to 1.15 for eight in ten. Most bulk selenides read about 0.7, as did Ge₂Sb₂Te₅, the best-measured film, while one laboratory's films and two Te-rich glasses mostly read high. It followed the changes among bulk Ge–Ga–Se glasses, but among like tellurides it did worse than assuming none. Other temperatures are unchecked, and many such glasses soften or crystallise below 600 K.", "at_300_k_w_per_m_k": 0.273, "along_x_y_and_z_at_300_k_w_per_m_k": [0.28, 0.294, 0.246], "by_temperature_w_per_m_k": {"100 K": 0.226, "150 K": 0.252, "200 K": 0.264, "250 K": 0.27, "300 K": 0.273, "400 K": 0.277, "500 K": 0.279, "600 K": 0.28}, "notes_on_the_results": {"cautions": ["Its response to a field was very uneven, or off by over 10% by the program's estimate, so it was run again without the field."]}}, "run_times": ["r²SCAN+rVV10 relaxation, perturbation theory with a field and Allen–Feldman sums in our DFT code (100 atoms): 648 s on 16 vCPUs (AMD EPYC).", "r²SCAN+rVV10 relaxation, perturbation theory and Allen–Feldman sums in our DFT code (100 atoms): 539 s on 16 vCPUs (AMD EPYC)."]}